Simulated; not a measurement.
{"formula": "ZnVSF5", "space_group": "P-1", "property": "surface energy and work function", "of": {"face": "(0 0 1)", "termination": "half a plane of S, with half a plane of S at 0.21 Å and Zn at 2.45 Å beneath it as cut"}, "method": {"name": "r²SCAN on a slab", "program": "dft", "known_error": "In our r²SCAN tests on four faces of Fe and Ni, work functions were 0.25 to 1.0 eV too low, and Fe's mean surface energy matched measurement; other magnets' are untested."}, "notes": ["The slab was started in the crystal's magnetic order, and no other was tried at the face.", "The surface stress is rough: in our test on one face of a metal, it went from 0.8 to 1.9 N/m with the mesh and the thickness.", "The moments are sizes, for each element's outermost atoms, however deep those lie. Each is within a sphere whose radius is about 0.4 of its atom's shortest bond, so a change in that bond at the face changes the value by that alone.", "The cut isn't flat, but goes round some atoms.", "The cut breaks 2.8 Zn–S (2.28 Å) bonds per nm², for the two new faces together.", "The slab's atoms weren't shaken in DFT, so any distortion that orders the orbitals at the face may have been missed. In our tests with a U on six faces whose ions have a choice of orbitals, shaking lowered two surface energies, by 12 and 23%.", "The slab is bare and stoichiometric. A learned potential (PET-OMat) chose its cut and starting positions, from which r²SCAN relaxed it, with its middle held. A reconstruction may have been missed, and no other thickness was tried.", "The remaining notes are on the crystal's structure and ground state.", "Without a U, r²SCAN can turn an insulating oxide or halide with moments into a metal.", "r²SCAN can give a metal moments that are too large, or that the real one lacks, and can choose the wrong order."], "caution": "Some of these results are doubtful; see the notes after them.", "values": {"surface_energy_J_per_m2": 0.28, "work_function_eV": 5.46, "tensile_surface_stress_averaged_over_directions_N_per_m": -0.8, "outer_atoms_move_out_from_slab_middle_A": {"S": 0.09}, "moment_within_spheres_of_topmost_atoms_μB": {"V": 1.26}, "their_moment_within_spheres_in_the_crystal_μB": {"V": 1.17}}, "structure": {"cell": {"a": 6.185, "b": 6.205, "c": 8.922, "alpha": 91.56, "beta": 103.08, "gamma": 108.74}, "sites": [["Zn", "2i", 0.1005, 0.5239, 0.2282], ["V", "1a", 0, 0, 0], ["V", "1e", 0.5, 0.5, 0], ["S", "2i", 0.1544, 0.6029, 0.4878], ["F", "2i", -0.0356, 0.8126, 0.8228], ["F", "2i", 0.243, 0.5607, 0.8774], ["F", "2i", 0.1292, 0.8132, 0.1248], ["F", "2i", 0.3099, 0.182, -0.015], ["F", "2i", 0.4099, 0.5599, 0.179]], "relaxed_in": "r²SCAN", "starting_structure": "a calculated one from the Alexandria database", "slab": {"atoms": 64, "thickness_A": 17.3, "surface_cell": {"a": 7.22, "b": 10.07, "gamma": 89.8}}}, "ground_state": {"method": "r²SCAN", "program": "dft", "energy_above_hull_meV_per_atom": 110, "magnetic_order": "antiferromagnetic", "kind_of_order_is_decided_in_this_method": false}, "notes_on_the_results": {"notes": ["The atoms of so soft a crystal can stay where the learned potential left them, with forces under the limit, so the outer atoms' moves are unsure.", "In r²SCAN+U (U = 1 eV on V) the crystal has a gap of 0.47 eV. Here it's relaxed and cut without the U, which our slabs keep only for closed shells, or for magnets with a clear gap. The slab's d or f electrons may still have settled in other orbitals than the crystal's, which isn't checked directly.", "Another cut of this face gives 0.25 J/m², as the mean of its two sides.", "The remaining notes are on the crystal's structure and ground state.", "The crystal's relaxation moved far from the starting structure.", "The magnetic order is undecided, since the lowest states are too close to rank with confidence."]}, "run_times": {"this_property": ["The learned potential PET-OMat, first guess at the structure, which DFT may not use (32 atoms): 11 s on 4 vCPUs (AMD EPYC).", "The learned potential PET-OMat, screening and relaxations of candidate slabs, 4 runs: from 3.5 min (at most 96 atoms, 1 face) to 13 min (at most 96 atoms, 13 faces) on 16 vCPUs (AMD EPYC), summing to 29 min.", "r²SCAN relaxation in a fixed cell, 9 runs (64 atoms, spin-polarised, cell with vacuum): from 7.2 min (16 k-points, 8 steps) to 13 min (16 k-points, 13 steps) on 16 vCPUs (AMD EPYC), summing to 93 min.", "r²SCAN single point, 12 runs (spin-polarised): from 4.6 min (32 atoms, 360 k-points) to 11 min (64 atoms, 48 k-points, cell with vacuum) on 16 vCPUs (AMD EPYC), summing to 94 min.", "r²SCAN single point with band energies, 4 runs (64 atoms, 30 k-points, bands at 14 k-points, spin-polarised, cell with vacuum): 8.8 to 11 min each on 16 vCPUs (AMD EPYC), summing to 39 min.", "Together these used 68 vCPU-hours.", "These runs were for 9 cuts of its faces together."]}}